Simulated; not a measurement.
{"title": "A matched pair for the selective deposition of ZrO₂: ZrCp(NMe₂)₃, with no inhibitor, on TiN(100) and on SiO₂", "precursor": "ZrCp(NMe₂)₃ [(cyclopentadienyl)tris(dimethylamido)zirconium]", "series": ["Selective deposition: each precursor, with no inhibitor, on two surfaces. The first is bare TiN(100), and the second is amorphous SiO₂ with 4.1 OH per nm²"], "method": "Plane-wave PAW DFT, on periodic slabs. Learned potentials quenched any glass and proposed the poses and paths, and r²SCAN+rVV10 refined the lowest, so it gives the structures, bond lengths and charges. The other functionals' energies are single points on those structures, with hybrids only where the slab has a gap. A lower pose or path may exist, and only a few sorts of first reaction were searched.", "known_errors": "Such calculations failed our test of whether they predict a measured selectivity. A kinetic rule, which we fixed beforehand, turned their energies into a call of growth on one surface, on the other, or with no selectivity. It was right for 22 of 50 published cases (44%), where always saying “no selectivity” is right for 25. Of the 25 selective cases it got 6 and had 3 backwards, and it called 9 of the other 25 selective. Where all the functionals agreed it was right for 19 of 38. On 24 further cases it got 11, as does that same guess. This tests the slabs, the energies and that rule together, and says nothing of any one energy's accuracy. The simpler comparisons of rates that are given here weren't tested themselves, and neither they nor the methods' agreement should be read as a forecast of whether or where a film grows. Each surface is one small, ideal patch, which is taken to stay as it is. A rate is that of the most reactive site that was found, however scarce, so a face with few such sites can seem as reactive as one with many. Steps, grain boundaries, dirt, later reactions, the precursor's decomposition in the gas and the growth of nuclei are left out, so a ratio of first steps' rates isn't a film's selectivity. This method's transition states missed our check against measurements: r²SCAN+rVV10 put 18 of 19, mostly of small molecules on silicon and metals, lower against the gas than experiments do, and was off by 0.38 eV on average (76% of their mean size, or 3.7 decades in a rate at 250 °C), and rev-vdW-DF2 by 0.30 eV (59%). A second check judged r²SCAN+rVV10's mean errors by pass marks that we fixed beforehand. Its measurements are mostly of small molecules, and its desorptions mostly of weakly bound ones, near 200 K. The 55 free-energy barriers to desorption from metals were 22% off, mostly too high, which passes, but is no better than guessing one value for all (rev-vdW-DF2 was 30% off, mostly too low, and misses). Without Au and Ag r²SCAN+rVV10's error is 32%, which would miss. The 31 on bare oxides and graphite were 18% off, which passes (rev-vdW-DF2 was 29% off, and misses). The 20 prefactors of desorption were 1.5 decades off, mostly too high, which only just passes, but is no better than guessing one value for all. The 16 free-energy barriers to a first reaction on metals were 26% off, mostly too low, which misses (rev-vdW-DF2 was 26% off, mostly too low, and misses). The 14 free-energy barriers to a layer's decomposition on metals were 51% off, mostly too high, which misses, and is no better than guessing one value for all (rev-vdW-DF2 was 50% off, and misses). The worst was four times too high, in a perfect layer that left its fragments no free site, and 3 more layers gave no value. The 10 chances that a precursor reacts at a collision were 4.2 decades off, too high in 8, which misses, and is no better than guessing one value for all (rev-vdW-DF2 was 4.0 decades off, too high in 8, and misses). About half of those references are our estimates from the dose that saturates a face, whereas the calculation is for its best site. The 12 chances that H₂ or CH₄ reacts at a collision with a metal were 1.6 decades off, too high in 12, which passes (rev-vdW-DF2 was 1.0 decades off, too high in 10, and passes). The 43 full layers' densities were 27% off, which misses. On metals the outcome was right for 42 of 43 molecules that react on heating, and 18 of 27 that leave whole, which misses. Another 5 of its slowest cases hadn't ended. No rate was checked for a precursor of Mo, Ru or Hf, on a native oxide, or for any precursor on a layer. The SiO₂ slab isn't in its lowest form. The values here count from the slab as it was prepared, unless they say otherwise.", "definitions": "Energies are electronic ones, in eV, with no zero-point term. A binding energy, a top and a reaction energy count from the surface and the molecule apart, and are negative where they lie lower. A reaction's top is its highest saddle, or what stands in for one, and its products may lie higher still. Its barrier is that top above the whole molecule's bound state, as it's given. No barrier was searched between that state and the gas or a path's start, so the desorption barrier is taken as the binding's size. A reaction's values are those of the site where its path was followed, and its product may lie lower at another. A table of the fastest reaction's rates takes each method's own fastest at each temperature. A star marks what is bound to the surface, and ·H a molecule or ligand that has taken up a hydrogen.", "rates": {"about": "Rates are by transition-state theory, from each named method's energies on r²SCAN+rVV10's structures, with a value for each temperature. The spread is the range of the methods' logarithms. rev-vdW-DF2 and optB88-vdW are close kin, so their agreement shows little. Gases are ideal, with their translation, rigid rotation, symmetry number and spin. Calculated vibrations are r²SCAN+rVV10's harmonic ones, of the whole molecule and of the surface's light atoms that it engages. A small imaginary one counts as real, and any under 50 cm⁻¹ is raised to that. Estimated vibrations come from a rule of ours, which turns a gas's rigid motions into soft vibrations and is fitted to calculated ones, so their prefactors are only typical ones. On 919 calculated states, most of them outside that fit, it misses the free energy's thermal part by 12% on average (about 13-fold in a rate at 280 °C), and by far more with bulky ligands, so it's shifted to match a like calculated state where there is one. Every site is taken to cover 0.2 nm², to match the calculated one, to ignore its neighbours and to trap each molecule that strikes it while it's empty. Desorption follows from that by detailed balance. “At once” marks a constant over kT/h, about 10¹³ s⁻¹, where this theory fails and no spread is given. A reaction's rate is how fast an unreacted site is converted for good, if that were its only reaction. A product can fall back until its by-product leaves, or until a further step uses it up, which is assumed to take a second. Only the time that a site spends unreacted is counted, so a rate can exceed that step's. A reaction with no barrier, whose product lies below the bound molecule, is taken straight from the gas, with no wait as that molecule, so its rate is an upper limit. The rate includes the wait for a molecule, so it can't exceed the collisions, and methods that all reach that limit may still differ on the barrier. Tunnelling, other conformers and a weakly bound molecule's free gliding are left out, so the spread isn't the whole error. These are single steps on an ideal face, and not rates of growth.", "celsius": [150, 250, 350], "pressures_Pa": {"precursor": 10}}, "surfaces": {"TiN(100)": {"is": "bare TiN(100)", "work_function_eV": {"r²SCAN+rVV10": 2.79}}, "SiO₂": {"is": "amorphous SiO₂ with 4.1 OH per nm²", "note": "This is one patch of 1.5 nm² of one glass, whose sites differ from each other and from other patches'. It has strained small rings, and hollows about 5 Å deep.", "slab's_band_edges_from_the_vacuum_eV": {"r²SCAN+rVV10": {"highest_filled": -8.15, "lowest_empty": -1.93}, "HSE06-D3(BJ)": {"highest_filled": -9.09, "lowest_empty": -1.75}}}}, "precursor_on_the_clean_surfaces": {"TiN(100)": {"cell": "1.16 nm², 104 atoms before the gas, 3×3 k-points and 510 eV", "doubts": ["Some of these results are doubtful; see the notes after them."], "whole_molecule": {"held_by": "1 bond between its Zr and the face's N and 3 bonds between its N and the face's Ti", "shortest_distances_Å": {"its Zr to the face's N": 2.37, "its N to the face's Ti": 2.25}, "its_most_stretched_bond": "Zr–N, by 13%", "bader_charge_of_the_bound_molecule_e": -0.39, "binding_energy_eV": {"r²SCAN+rVV10": -2.45, "rev-vdW-DF2": -1.95, "optB88-vdW": -2.25, "spread": "0.50 eV (20%)"}, "vibrations": "calculated", "desorption": {"log10_prefactor_per_second_at_250_C": 23.4, "log10_rate_constant_per_second": {"r²SCAN+rVV10": [-4.3, 1.0, 4.6], "rev-vdW-DF2": [1.7, 5.8, 8.6], "optB88-vdW": [-2.0, 2.9, 6.2], "spread": [6.0, 4.8, 4.0]}}}, "fastest_reaction_by_r²SCAN+rVV10_at_250_C": {"equation": "ZrCp(NMe₂)₃ → Zr(C₅H₅)(NMe₂)₂* + NMe₂*", "doubts": ["Some of these results are doubtful; see the notes after them."], "sort": "scission of its Zr–NMe₂ bond", "lengths_at_its_top_Å": {"Zr–N, parting": 3.66}, "bader_charge_of_the_gas's_atoms_at_its_end_e": -0.5, "barrier_eV": {"r²SCAN+rVV10": 0.81, "rev-vdW-DF2": 0.81, "optB88-vdW": 0.82, "spread": "0.01 eV (1%)"}, "reaction_energy_eV": {"r²SCAN+rVV10": -2.86, "rev-vdW-DF2": -2.38, "optB88-vdW": -2.7, "spread": "0.48 eV (17%)"}, "vibrations": "calculated", "log10_prefactor_per_second_at_250_C": 12.4, "notes_on_the_results": {"doubts": ["One of its bonds parts where no saddle was located, so its saddle is that of another stage.", "On its path the molecule comes near its periodic image, so the values include that contact."]}}, "log10_rate_of_the_fastest_reaction_per_site_per_second": {"r²SCAN+rVV10": [3.0, 4.0, 3.8], "rev-vdW-DF2": [2.9, 3.0, 0.4], "optB88-vdW": [2.8, 4.0, 2.9], "spread": [0.2, 1.0, 3.4]}, "other_reactions": [{"equation": "ZrCp(NMe₂)₃ → Zr(NMe₂)₃* + C₅H₅*", "doubts": ["Some of these results are doubtful; see the notes after them."], "r²SCAN+rVV10": {"reaction_energy_eV": -2.18}, "notes_on_the_results": {"doubts": ["Its top is a constrained structure, and no saddle.", "At 250 °C its product mostly falls back.", "On its path the molecule comes near its periodic image, so the values include that contact."]}}, {"equation": "ZrCp(NMe₂)₃ → C₁₁H₂₂N₃Zr* + H*, by C–H scission, with the H going to the face's N", "doubts": ["Some of these results are doubtful; see the notes after them."], "r²SCAN+rVV10": {"reaction_energy_eV": -1.41}, "notes_on_the_results": {"doubts": ["At 250 °C its product mostly falls back.", "On its path the molecule comes near its periodic image, so the values include that contact.", "Its reaction energy is that of a lower form of the product, to which no way was calculated."]}}], "notes_on_the_results": {"doubts": ["The bound molecule comes within 2.9 Å of its periodic image, so its energy includes that contact."]}}, "SiO₂": {"cell": "1.45 nm², 101 atoms before the gas, 1×1 k-points and 540 eV", "whole_molecule": {"held_by": "2 hydrogen bonds between its N and the face's H", "shortest_distances_Å": {"its N to the face's H": 1.6}, "its_most_stretched_bond": "Zr–N, by 4%", "bader_charge_of_the_bound_molecule_e": 0.21, "binding_energy_eV": {"r²SCAN+rVV10": -1.37, "rev-vdW-DF2": -1.22, "optB88-vdW": -1.51, "HSE06-D3(BJ)": -1.38, "ωB97M-V": -1.31, "spread": "0.29 eV (21%)"}, "vibrations": "calculated", "desorption": {"log10_prefactor_per_second_at_250_C": 21.4, "log10_rate_constant_per_second": {"r²SCAN+rVV10": [5.9, 8.9, 10.9], "rev-vdW-DF2": [7.8, 10.4, 12.2], "optB88-vdW": [4.3, 7.6, 9.8], "HSE06-D3(BJ)": [5.8, 8.8, 10.8], "ωB97M-V": [6.8, 9.6, 11.5], "spread": [3.5, 2.8, 2.4]}}}, "fastest_reaction_by_r²SCAN+rVV10_at_250_C": {"equation": "O–H* + ZrCp(NMe₂)₃ → O–Zr(C₅H₅)(NMe₂)₂* + HNMe₂, with further changes of bonds", "doubts": ["Some of these results are doubtful; see the notes after them."], "sort": "exchange of its NMe₂ with the face's O–H", "reaction_energy_with_the_by_product_in_the_gas_eV": {"r²SCAN+rVV10": -2.15, "rev-vdW-DF2": -2.08, "optB88-vdW": -2.32, "HSE06-D3(BJ)": -2.28, "ωB97M-V": -2.2, "spread": "0.24 eV (11%)"}, "desorption_barrier_of_the_by_product_eV": "The products lie under 0.1 eV higher apart than where the path ended, which may be a strained state.", "vibrations": "calculated", "notes_on_the_results": {"doubts": ["No barrier was found on the path to its product, so its rate is an upper limit.", "Bonds other than its own changed too, and the energies include that."]}}, "log10_rate_of_the_fastest_reaction_per_site_per_second": {"r²SCAN+rVV10": [4.2, 4.1, 4.1], "rev-vdW-DF2": [4.2, 4.1, 4.1], "optB88-vdW": [4.2, 4.1, 4.1], "HSE06-D3(BJ)": [4.2, 4.1, 4.1], "ωB97M-V": [4.2, 4.1, 4.1], "spread": [0.0, 0.0, 0.0]}, "other_reactions": [{"equation": "O–H* + ZrCp(NMe₂)₃ → O–Zr(NMe₂)₃* + CpH", "doubts": ["Some of these results are doubtful; see the notes after them."], "r²SCAN+rVV10": {"reaction_energy_with_the_by_product_in_the_gas_eV": -0.65}, "notes_on_the_results": {"doubts": ["Another proposed path, which might be lower, came to nothing in DFT.", "A neighbouring proton served, and at the path's end its group hasn't got the reacting group's own in return.", "Its saddle is very loose, or another motion's."]}}]}}, "comparison": {"about": "These are calculated steps on ideal slabs, and no forecast of whether or where a film grows, even where the methods agree. A rule that we built on such steps called 22 of 50 published cases of selective deposition rightly (44%), where always saying “no selectivity” gets 25. What follows comes from the same states as the rates above. The precursor's uptake is how often an empty site gains it for at least a second. Where the bound molecule stays that long, every collision is assumed to count, less any that a calculated saddle before that state turns back. Otherwise it's the collisions times the chance of its likeliest reaction that leaves its central atom there. It has a range where a product can fall back or carry that atom off, or where the whole molecule, if it ignored its neighbours, would fill most sites but leaves within a second, as the further step that uses that state up takes a second or no time. Where r²SCAN+rVV10 has a by-product leave within that second, its calculated exit is the further step, and gives no range.", "log10_of_the_precursor's_uptake_on_TiN(100)_over_that_on_SiO₂": {"r²SCAN+rVV10": [0.0, 0.0, -0.2], "rev-vdW-DF2": [0.0, -1.2, "-3.7 to -2.7"], "optB88-vdW": [0.0, 0.0, -1.2], "spread": [0.0, 1.2, 3.5]}, "at_250_C": "By r²SCAN+rVV10, on TiN(100) the precursor is taken up by reacting (ZrCp(NMe₂)₃ → Zr(C₅H₅)(NMe₂)₂* + NMe₂*), at about 10^4 s⁻¹. On TiN(100) part of that reaction's way has no calculated top, so the rate may be too high. On SiO₂ the precursor is taken up by reacting (O–H* + ZrCp(NMe₂)₃ → O–Zr(C₅H₅)(NMe₂)₂* + HNMe₂, with further changes of bonds), at about 10^4 s⁻¹. On SiO₂ DFT didn't search for a barrier on the way to that path's start, so the rate may be too high. Its calculated uptake is within tenfold on the two by r²SCAN+rVV10 and optB88-vdW, but at least tenfold faster on SiO₂ by rev-vdW-DF2. It's over 1 s⁻¹ on both by all 3 methods."}, "run_times": {"about": "Measured hours of all the calculations that this pair draws on, most of which other records share. A card is a GPU.", "programs": ["dft", "dft", "PET-MAD-S 1.6.0", "dft-python", "simple-dftd3 1.7"], "r²SCAN+rVV10": {"core_hours": 1275.91}, "rev-vdW-DF2": {"core_hours": 41.07}, "optB88-vdW": {"core_hours": 63.07}, "HSE06-D3(BJ)": {"core_hours": 10.41}, "ωB97M-V": {"core_hours": 55.05, "card_hours": 0.01}, "searches, and other runs": {"core_hours": 283.92, "card_hours": 0.11}}}